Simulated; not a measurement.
{"formula": "Ca3Pd8Zn", "space_group": "R3m", "property": "electric field gradients and quadrupole couplings", "method": {"name": "r²SCAN", "program": "our DFT code", "known_error": "In our tests on 74 crystals, 83 quadrupole couplings of various elements lay typically 10% from the measured ones, and within 25% four times in five, though small ones can be far off."}, "notes": ["The gradients are for atoms at rest. Vzz is the tensor's principal value of largest size. A coupling is the size of eQVzz/h, for the isotope's tabulated quadrupole moment Q (Stone, IAEA, INDC(NDS)-0833, 2021). A site's number counts its element's sites in the structure's order."], "caution": "Some of these results are doubtful; see the notes after them.", "structure": {"cell": {"a": 5.367, "c": 26.225}, "sites": [["Ca", "3a", 0, 0, 0], ["Ca", "3a", 0, 0, 0.1294], ["Ca", "3a", 0, 0, 0.5152], ["Pd", "3a", 0, 0, 0.3165], ["Pd", "3a", 0, 0, 0.8172], ["Pd", "9b", 0.1677, 0.8323, 0.3993], ["Pd", "9b", 0.1665, 0.8335, 0.9014], ["Zn", "3a", 0, 0, 0.6422]], "relaxed_in": "r²SCAN", "starting_structure": "a guess, made by putting other elements into a known structure and scaling its cell"}, "values": {"sites": {"Ca1": {"Vzz_1e21_V_per_m2": 0.58, "asymmetry": 0.0, "isotope": "43Ca", "quadrupole_coupling_size_MHz": 0.57, "highest_NQR_line_MHz": 0.122}, "Ca2": {"Vzz_1e21_V_per_m2": -0.01}, "Ca3": {"Vzz_1e21_V_per_m2": 0.82, "asymmetry": 0.0, "isotope": "43Ca", "quadrupole_coupling_size_MHz": 0.809, "highest_NQR_line_MHz": 0.173}, "Pd1": {"Vzz_1e21_V_per_m2": -5.14, "asymmetry": 0.0, "isotope": "105Pd", "quadrupole_coupling_size_MHz": 82.0, "highest_NQR_line_MHz": 24.6}, "Pd2": {"Vzz_1e21_V_per_m2": -11.0, "asymmetry": 0.0, "isotope": "105Pd", "quadrupole_coupling_size_MHz": 176, "highest_NQR_line_MHz": 52.7}, "Pd3": {"Vzz_1e21_V_per_m2": -8.03, "asymmetry": 0.61, "isotope": "105Pd", "quadrupole_coupling_size_MHz": 128, "highest_NQR_line_MHz": 36.2}, "Pd4": {"Vzz_1e21_V_per_m2": -8.9, "asymmetry": 0.37, "isotope": "105Pd", "quadrupole_coupling_size_MHz": 142, "highest_NQR_line_MHz": 41.5}, "Zn": {"Vzz_1e21_V_per_m2": -1.92, "asymmetry": 0.0, "Vzz_axis": "along c", "isotope": "67Zn", "quadrupole_coupling_size_MHz": 5.67, "highest_NQR_line_MHz": 1.7}}}, "ground_state": {"method": "r²SCAN", "program": "our DFT code", "energy_above_hull_meV_per_atom": 82, "magnetic_order": "none"}, "notes_on_the_results": {"notes": ["The gradient at Pd1, Pd2, Pd3 and Pd4 is what is left of large parts that cancel. In our repeats of gradients over 0.3 × 10²¹ V/m² that passed our other checks, our DFT code's and VASP's sizes differed by over a quarter at 3 of 36 sites of Pd and 12 of 55 of Pt.", "At Ca1, Ca2, Ca3, Pd1, Pd2, Pd3 and Pd4, a coarser mesh of k-points may change the gradient by up to a quarter, or by 0.04 × 10²¹ V/m² where it is small.", "At Ca2 the asymmetry comes out as 0.00, and 43Ca's coupling and highest NQR line as 0.013 and 0.003 MHz. Only Vzz is given as a value, and it shows only that the gradient is near zero, since in a metal so small a one may be mostly the k-mesh's noise."]}, "run_times": {"this_property": ["Our DFT code, r²SCAN single point with electric field gradients (12 atoms, 864 k-points): 20 s on 16 vCPUs (AMD EPYC).", "Our DFT code, r²SCAN single point with electric field gradients (12 atoms, 500 k-points): 35 s on 4 vCPUs (AMD EPYC).", "Together these used 7.7 vCPU-minutes."]}}